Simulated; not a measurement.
{"formula": "V4Mn5Si", "space_group": "P4/mmm", "property": "relaxed structure and formation energy", "method": {"name": "r²SCAN", "program": "dft", "known_error": "On magnetic metals in our tests, it missed measured formation enthalpies by 0.08 eV per atom and volumes by 2% on average. Its competing phases and elements may have used any of our builds. Put on one zero, their energies agreed within 0.13 meV per atom in nine of ten, but about one magnetic run in fifty ended in another state."}, "notes": ["A learned potential took the relaxation's first steps, and DFT finished it. No distortion of lower symmetry was looked for, except any that an order of spins or orbitals brings, so the crystal may be unstable against one.", "The hull is built from a list of measured and predicted phases of these elements, in the same method. Most of those were relaxed by a learned potential and then loosely by DFT, which in a few left the potential's cell as it was.", "In our tests the cohesive energies of 22 transition metals missed by 0.4 eV per atom on average, and a compound carries its elements' errors in proportion.", "The states at the Fermi level are averaged over about 0.1 eV.", "A label such as V1 counts that element's sites, in the structure's order.", "The formation energy is relative to bcc V, antiferromagnetic δ-Mn (lower in r²SCAN than its usual form) and diamond Si.", "Our list of phases has no other structure of this formula, so none was compared.", "r²SCAN can give a metal moments that are too large, or that the real one lacks, and can choose the wrong order.", "r²SCAN's large moments on V made several metals' volumes over 5% too large in our tests."], "structure": {"cell": {"a": 3.032, "c": 14.235}, "sites": [["V", "2g", 0, 0, 0.1043], ["V", "2g", 0, 0, 0.3122], ["Mn", "1c", 0.5, 0.5, 0], ["Mn", "2h", 0.5, 0.5, 0.2056], ["Mn", "2h", 0.5, 0.5, 0.4085], ["Si", "1b", 0, 0, 0.5]], "relaxed_in": "r²SCAN", "before_relaxation": {"source": "a calculated one from the Alexandria database", "space_group": "P4/mmm", "cell": {"a": 2.876, "c": 14.145}, "sites": [["V", "2g", 0, 0, 0.1023], ["V", "2g", 0, 0, 0.3067], ["Mn", "1c", 0.5, 0.5, 0], ["Mn", "2h", 0.5, 0.5, 0.202], ["Mn", "2h", 0.5, 0.5, 0.4022], ["Si", "1b", 0, 0, 0.5]]}}, "values": {"formation_energy_eV_per_atom": -0.252, "energy_above_hull_meV_per_atom": 58, "cohesive_energy_eV_per_atom": 4.2, "band_gap_eV": 0.0, "states_at_fermi_level_per_eV_per_atom": 0.38, "unenhanced_sommerfeld_coefficient_mJ_per_K2_per_mol_of_atoms": 0.91, "density_g_per_cm3": 6.43, "volume_Å3_per_atom": 13.08, "magnetic_order": "ferrimagnetic", "kind_of_order_is_decided_in_this_method": true, "net_moment_μB_per_formula_unit": 4.18, "dimensions_of_bonding": 3, "is_polar": false, "nearest_neighbours_Å": {"Mn–Si": 2.51, "V–Mn": 2.54}, "neighbours": {"V1": "8 Mn (4 at 2.58 and 4 at 2.61 Å) and 6 V (1 at 2.96, 1 at 2.97 and 4 at 3.03 Å)", "V2": "8 Mn (4 at 2.54 and 4 at 2.63 Å), 1 Si at 2.67 Å and 5 V (1 at 2.96 and 4 at 3.03 Å)", "Mn1": "8 V at 2.61 Å and 6 Mn (2 at 2.93 and 4 at 3.03 Å)", "Mn2": "8 V (4 at 2.58 and 4 at 2.63 Å) and 6 Mn (1 at 2.89, 1 at 2.93 and 4 at 3.03 Å)", "Mn3": "4 Si at 2.51 Å, 4 V at 2.54 Å and 6 Mn (1 at 2.61, 1 at 2.89 and 4 at 3.03 Å)", "Si": "8 Mn at 2.51 Å and 2 V at 2.67 Å"}, "shortest_distances_of_other_pairs_Å": {"Si–Si": 3.03}, "lowest_mixture_of_other_formulas": [{"formula": "V3Mn4Si", "space_group": "R-3m", "share_of_atoms": 0.8, "formation_energy_eV_per_atom": -0.331, "structure_is_by_analogy": true}, {"formula": "VMn", "space_group": "Pm-3m", "share_of_atoms": 0.2, "formation_energy_eV_per_atom": -0.224, "structure_is_from": "the Materials Project"}], "energy_above_that_mixture_meV_per_atom": 58}, "run_times": {"relaxation_and_ground_state": ["The learned potential PET-OMat, first guess at the structure, which DFT may not use (10 atoms): 10 s on 4 vCPUs (AMD EPYC).", "r²SCAN single point, 2 runs (10 atoms, spin-polarised): 88 s (324 k-points, light settings) and 2.1 min (72 k-points) on 4 vCPUs (AMD EPYC).", "r²SCAN relaxation, 3 runs: from 9 s (20 atoms, 243 k-points, 4 steps) to 23 s (10 atoms, 676 k-points, spin-polarised, 5 steps) on 16 vCPUs (AMD EPYC), summing to 55 s.", "r²SCAN relaxation, 2 runs (10 atoms): 15 s (324 k-points, 4 steps) and 30 s (288 k-points, 6 steps) on 4 vCPUs (AMD EPYC).", "r²SCAN single point, 78 runs (10 atoms): from 12 s to 79 s (both of those: 324 k-points, spin-polarised, light settings) on 4 vCPUs (AMD EPYC), summing to 50 min.", "r²SCAN single point, 7 runs (20 atoms, spin-polarised, light settings): from 8 s (162 k-points) to 18 s (196 k-points) on 16 vCPUs (AMD EPYC), summing to 91 s.", "r²SCAN relaxation, 2 runs (20 atoms, 144 k-points, spin-polarised, 10 steps): 3.1 to 3.2 min each on 16 vCPUs (AMD EPYC).", "r²SCAN single point with band energies (10 atoms, 676 k-points, bands at 175 k-points, spin-polarised): 17 s on 16 vCPUs (AMD EPYC).", "Together these used 6.0 vCPU-hours."]}}